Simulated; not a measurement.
{"formula": "Sr2Pt4Bi3Sb", "space_group": "P-4m2", "property": "plasma frequency and Fermi velocity", "method": {"name": "r²SCAN+rVV10", "program": "The DFT code and BoltzTraP2 26.3.1", "known_error": "In our tests on 28 metals, its plasma frequencies missed the measured ones by 13% in the median and were mostly too high, most of all in the magnets Fe and FeSn, at 1.7 and 2.6 times the measured."}, "notes": ["BoltzTraP2 interpolated the bands from 228 irreducible k-points. The sums over the Fermi surface are at 300 K, without spin–orbit coupling. The plasma frequency is Drude's, unscreened. All electrons are taken to have one mean free path λ, which isn't calculated. Correlations that make electrons heavier are left out."], "structure": {"cell": {"a": 4.847, "c": 10.555}, "sites": [["Sr", "2g", 0, 0.5, 0.2388], ["Pt", "1a", 0, 0, 0], ["Pt", "1b", 0.5, 0.5, 0], ["Pt", "2g", 0, 0.5, 0.6184], ["Bi", "1c", 0.5, 0.5, 0.5], ["Bi", "2g", 0, 0.5, 0.8746], ["Sb", "1d", 0, 0, 0.5]], "relaxed_in": "r²SCAN+rVV10", "starting_structure": "a calculated one from the Alexandria database"}, "values": {"plasma_frequency_eV": 3.72, "rms_fermi_velocity_1e5_m_per_s": 5.01, "resistivity_times_mean_free_path_1e-16_ohm_m2": 21.0, "lowest_plasma_frequency_eV": 2.04, "highest_plasma_frequency_eV": 4.33, "resistivity_times_mean_free_path_along_best_axis_1e-16_ohm_m2": 15.8, "resistivity_times_mean_free_path_along_worst_axis_1e-16_ohm_m2": 60.8}, "ground_state": {"method": "r²SCAN+rVV10", "program": "dft", "energy_above_hull_meV_per_atom": 65, "magnetic_order": "none"}, "notes_on_the_results": {"notes": ["The plasma frequency is 4.33 eV in the ab plane and 2.04 along c, with a root mean square of 3.72. On their own k-mesh, these sums have 0.52 states per eV and atom at the Fermi level.", "The resistivity times λ is 15.8 × 10⁻¹⁶ Ω m² in the ab plane and 60.8 along c, with a harmonic mean of 21.0."]}, "run_times": {"this_property": ["r²SCAN+rVV10 single point with band energies, 5 runs (10 atoms, 192 k-points): from 11 s (bands at 40 k-points) to 54 s (bands at 320 k-points) on 16 vCPUs (AMD EPYC), summing to 2.2 min.", "BoltzTraP2, band interpolation and Boltzmann transport, 3 runs (10 atoms, 5 bands): from 4 s (40 irreducible k-points) to 4 s (228 irreducible k-points) on 4 vCPUs (AMD EPYC), summing to 12 s.", "Together these used 37 vCPU-minutes."]}}